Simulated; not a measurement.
{"material": "amorphous SiO₂/largely crystalline HfO₂ with an oxide layer of 75% Mo and 25% Tc", "family": "dipole layers between amorphous silica and largely crystalline hafnia", "design": {"dopant": "Tc", "codopant": "Mo", "share": 75}, "added_cations_1e14_per_cm2": {"Mo": 5.44, "Tc": 1.81}, "method": "Learned potentials made this structure. NEP89 quenched the two films, and PET-MAD relaxed them, and then, with every mass set to 25 u, melted the middle of the stack at 5000 K, held it at 3200 K for 4.5 ps, cooled it to 1400 K in 9 ps and then to 100 K, and relaxed it. r²SCAN at 500 eV (PAW, Γ point, dipole correction) then relaxed it for up to 12 steps, towards 0.12 eV/Å. Atoms tagged 0 stayed where the potentials put them, and those tagged 2 moved as one body. The undoped stacks' and crystalline oxides' values were calculated beforehand in the DFT code, with the same PAW files. A threshold shift is the vacuum step of a blank, which is the same stack with a layer of HfO₂, less this stack's. In trials with Tc alone, no chain of bonds joined the silica to the hafnia in 8 of 11 cells. The shift of such a cell is that of two separate faces with the oxide between them, and not of a bonded gate stack.", "check_against_measurements": "This method missed its check: for six elements, differences between mean shifts were 0.32 V off, where 0.25 was allowed and predicting no change gives 0.44. That supports a large change's direction, and not its size. The other quantities are unchecked. No measured shift was compared for Mo. No measured shift was compared for Tc.", "limits": "There is no silicon channel, gate metal or fixed charge, and the layer was put at the interface by hand. The potentials have no explicit long-range electrostatics. PET-MAD's energies favour large dipoles more than r²SCAN's do, so it probably exaggerates differences between layers. The slab's free faces can set its gap. The melt's height is fixed by an assumed volume for each oxide, which the added thickness mostly repeats.", "note": "This is one small glass. Its step scatters from glass to glass by 0.6 to 1.2 V, depending on the layer, so only the mean of many is a prediction. A state's shares are as the DFT code divides it among the atoms, and another division would give other shares.", "zero_of_the_shifts": "The blank only adds HfO₂ to HfO₂, which should shift nothing, yet its vacuum step lies 0.26 ± 0.05 V from that of the stack with no layer, for an unknown cause. So the zero of these shifts is unsure by about that much, and those from the blank were mostly more negative than the measured ones.", "r2SCAN": {"vacuum_step_hafnia_less_silica_eV": 1.593, "slab_gap_eV": 1.138, "highest_filled_state_shares": {"Si": 0.0, "O": 0.96, "Hf": 0.04, "Tc": 0.0, "Mo": 0.0}, "lowest_empty_state_shares": {"Si": 0.0, "O": 0.46, "Hf": 0.04, "Tc": 0.49, "Mo": 0.02}, "threshold_shift_V": -2.215, "largest_force_left_eV_per_angstrom": 1.207, "dopants": {"Mo": {"effective_coordination_number": 4.12, "oxygen_bond_angstrom": 1.804, "share_of_its_oxygens_on_Si": 0.2, "share_of_its_oxygens_on_Hf": 0.52}, "Tc": {"effective_coordination_number": 4.18, "oxygen_bond_angstrom": 1.768, "share_of_its_oxygens_on_Si": 0.0, "share_of_its_oxygens_on_Hf": 0.8}}, "Si_O_Si_bridges": 42, "oxygens_on_one_Si": 11, "O_O_bonds": 0}, "structure_from_the_learned_potentials": {"cell_angstrom": [10.5, 10.5, 32.0], "elements": "Si O O Si Si O O O O Si O O O Si O Si O Si O O O O Si O Si Si Si Si O O Si O O O Si Si Si Si O O O O Si O O O Si O O O O O O O O Si O O O O O O O O O Si O Si O Si O Si O O O Hf O O Hf O Hf Hf Hf O O Hf Hf O Hf O O O Hf O Hf O O O O O Hf Hf O O Hf O Hf O O O O O O Hf Hf O O Hf O O O O O Hf O Hf O O O Hf O Hf O O O Hf Hf O O Hf O O O O Tc Mo O Mo O O O O O O O O O O O O Mo O O O Mo O O O O Mo Tc O O O Mo O O", "tags": "011110101110101011011100011100110011010010000101001111111101111000100001212211212121211222211211112122212211112111122122121122222212211212112121111111111111111111111111111111111", "positions_angstrom": [[6.169, 8.598, 8.881], [0.552, 10.334, 12.212], [9.561, 2.835, 10.482], [0.168, 9.9, 10.728], [7.54, 3.758, 14.001], [3.147, 6.063, 7.122], [1.412, 6.989, 11.841], [7.966, 6.501, 6.378], [5.474, 8.127, 10.257], [6.108, 7.139, 11.388], [5.879, 5.422, 18.093], [3.481, 0.656, 8.542], [6.493, 4.603, 13.131], [1.668, 5.991, 7.812], [6.215, 7.805, 12.843], [1.436, 3.488, 6.513], [1.439, 3.255, 17.959], [1.438, 0.984, 13.05], [7.749, 8.847, 9.072], [2.667, 3.875, 15.711], [4.955, 1.112, 10.568], [1.559, 9.195, 10.118], [9.06, 3.06, 6.858], [9.16, 4.525, 7.503], [2.323, 1.757, 8.729], [10.012, 3.335, 12.0], [5.017, 4.66, 12.511], [0.525, 5.924, 12.718], [2.502, 4.258, 5.5], [5.231, 5.897, 5.722], [8.587, 7.688, 9.833], [8.844, 3.544, 13.075], [0.892, 1.212, 9.251], [1.892, 6.64, 9.292], [1.259, 7.627, 10.398], [2.781, 3.93, 17.343], [6.396, 6.218, 6.866], [0.057, 3.278, 18.739], [6.425, 4.864, 7.803], [9.197, 1.808, 7.892], [7.619, 7.106, 18.535], [5.918, 7.503, 7.721], [6.14, 3.351, 7.226], [2.119, 2.193, 7.177], [5.834, 2.175, 8.296], [2.877, 2.678, 9.963], [3.899, 4.96, 6.149], [1.621, 0.501, 14.566], [10.445, 3.09, 5.918], [4.702, 3.563, 6.477], [9.8, 6.757, 13.4], [2.867, 1.221, 12.254], [0.028, 4.835, 11.631], [2.819, 5.51, 17.711], [5.172, 5.82, 11.378], [3.784, 2.057, 11.212], [4.591, 3.267, 11.854], [9.45, 0.253, 10.087], [7.493, 2.953, 6.343], [3.921, 4.961, 13.617], [7.666, 6.89, 10.877], [9.998, 8.244, 10.577], [0.595, 2.349, 12.677], [9.209, 6.753, 8.71], [0.376, 6.528, 6.891], [5.028, 0.92, 8.96], [3.489, 10.046, 20.261], [9.854, 1.72, 9.374], [5.696, 10.062, 8.46], [9.309, 6.097, 7.261], [1.32, 4.409, 7.872], [2.702, 5.101, 14.663], [7.369, 10.204, 24.683], [3.251, 0.15, 17.722], [2.115, 2.469, 26.448], [5.619, 3.84, 24.973], [2.316, 3.678, 22.732], [5.494, 1.033, 18.988], [3.871, 6.424, 26.076], [1.694, 6.143, 22.743], [2.119, 3.839, 24.975], [5.488, 3.604, 19.24], [9.118, 9.09, 24.976], [5.773, 9.019, 20.26], [5.622, 5.278, 26.499], [7.622, 2.31, 22.238], [0.462, 4.518, 22.024], [7.368, 7.678, 24.491], [0.371, 6.425, 26.076], [0.366, 7.677, 24.491], [9.119, 7.72, 26.449], [5.002, 3.888, 22.811], [3.838, 7.242, 16.88], [5.621, 0.029, 26.498], [3.526, 5.352, 22.01], [5.384, 7.141, 15.38], [8.085, 0.543, 21.628], [9.231, 8.774, 22.805], [2.116, 7.719, 26.451], [1.391, 8.09, 20.555], [2.118, 9.089, 24.977], [7.371, 6.425, 26.075], [3.864, 7.677, 24.492], [6.824, 2.917, 20.616], [0.369, 1.176, 26.073], [0.369, 10.203, 24.685], [0.564, 7.833, 22.36], [2.099, 8.104, 17.428], [6.638, 0.816, 16.532], [8.195, 4.95, 19.603], [0.365, 2.427, 24.489], [5.039, 5.126, 20.482], [4.387, 1.84, 15.283], [7.508, 9.127, 21.801], [3.975, 9.025, 21.977], [9.119, 0.028, 26.499], [3.862, 2.427, 24.49], [1.882, 9.775, 16.279], [0.371, 4.954, 24.686], [2.12, 0.028, 26.5], [2.841, 1.066, 22.541], [5.616, 2.47, 26.444], [5.535, 1.411, 22.511], [7.763, 5.129, 17.33], [2.122, 5.277, 26.5], [3.869, 1.176, 26.074], [9.116, 2.47, 26.445], [3.869, 4.953, 24.685], [5.617, 7.72, 26.447], [9.119, 3.841, 24.973], [0.127, 3.73, 20.255], [7.37, 1.176, 26.072], [3.868, 10.203, 24.686], [9.376, 3.802, 17.712], [6.986, 3.128, 17.768], [5.618, 9.091, 24.974], [5.704, 6.924, 19.765], [7.364, 2.429, 24.488], [4.314, 7.171, 21.634], [1.89, 6.806, 19.195], [9.12, 5.279, 26.499], [9.193, 3.601, 22.725], [7.37, 4.956, 24.683], [10.316, 6.517, 18.872], [4.023, 2.258, 22.378], [4.873, 8.331, 14.134], [2.802, 6.516, 15.344], [8.32, 1.824, 17.576], [9.099, 8.812, 20.089], [5.748, 9.25, 22.862], [0.439, 9.97, 17.922], [7.38, 7.137, 21.114], [5.255, 8.989, 17.694], [3.978, 2.691, 20.698], [3.907, 7.347, 19.001], [0.346, 8.666, 15.395], [3.619, 7.956, 13.082], [1.316, 5.092, 13.814], [2.177, 8.989, 22.882], [0.459, 0.308, 20.612], [8.807, 6.553, 19.885], [9.082, 1.606, 16.093], [4.04, 3.166, 17.949], [6.945, 2.218, 14.068], [9.446, 7.656, 15.023], [9.877, 1.769, 18.798], [8.128, 8.685, 14.83], [5.538, 10.109, 13.985], [7.671, 4.418, 15.442], [5.859, 1.095, 15.004], [4.559, 10.142, 18.817], [2.255, 5.28, 20.468], [9.068, 6.511, 16.308], [8.177, 0.25, 18.477], [9.966, 10.257, 19.37], [3.638, 9.034, 15.559], [9.9, 6.243, 21.506]]}, "structure_after_r2SCAN": {"cell_angstrom": [10.5, 10.5, 32.0], "elements": "Si O O Si Si O O O O Si O O O Si O Si O Si O O O O Si O Si Si Si Si O O Si O O O Si Si Si Si O O O O Si O O O Si O O O O O O O O Si O O O O O O O O O Si O Si O Si O Si O O O Hf O O Hf O Hf Hf Hf O O Hf Hf O Hf O O O Hf O Hf O O O O O Hf Hf O O Hf O Hf O O O O O O Hf Hf O O Hf O O O O O Hf O Hf O O O Hf O Hf O O O Hf Hf O O Hf O O O O Tc Mo O Mo O O O O O O O O O O O O Mo O O O Mo O O O O Mo Tc O O O Mo O O", "tags": "011110101110101011011100011100110011010010000101001111111101111000100001212211212121211222211211112122212211112111122122121122222212211212112121111111111111111111111111111111111", "positions_angstrom": [[6.169, 8.598, 8.881], [0.619, 10.444, 12.113], [9.61, 2.908, 10.423], [0.196, 9.948, 10.668], [7.43, 4.035, 13.912], [3.147, 6.063, 7.122], [1.45, 7.089, 11.823], [7.966, 6.501, 6.378], [5.495, 8.216, 10.273], [6.134, 7.213, 11.393], [5.829, 5.985, 17.73], [3.481, 0.656, 8.542], [6.23, 4.898, 13.253], [1.668, 5.991, 7.812], [6.372, 7.854, 12.824], [1.436, 3.488, 6.513], [1.507, 3.624, 17.72], [1.4, 1.134, 12.997], [7.749, 8.847, 9.072], [2.84, 4.126, 15.534], [4.913, 1.088, 10.562], [1.566, 9.231, 10.032], [9.06, 3.06, 6.858], [9.16, 4.525, 7.503], [2.323, 1.757, 8.729], [9.936, 3.453, 11.968], [4.912, 4.768, 12.327], [0.49, 6.12, 12.736], [2.502, 4.258, 5.5], [5.231, 5.897, 5.722], [8.592, 7.696, 9.83], [8.615, 3.754, 12.827], [0.892, 1.212, 9.251], [1.892, 6.64, 9.292], [1.278, 7.673, 10.369], [2.909, 4.214, 17.168], [6.396, 6.218, 6.866], [0.13, 3.671, 18.51], [6.425, 4.864, 7.803], [9.197, 1.808, 7.892], [7.718, 7.55, 18.395], [5.918, 7.503, 7.721], [6.14, 3.351, 7.226], [2.119, 2.193, 7.177], [5.834, 2.175, 8.296], [2.908, 2.732, 9.893], [3.899, 4.96, 6.149], [1.592, 0.634, 14.492], [10.445, 3.09, 5.918], [4.702, 3.563, 6.477], [9.684, 7.007, 13.156], [2.827, 1.478, 12.235], [0.129, 4.907, 11.722], [2.966, 5.795, 17.517], [5.169, 5.919, 11.221], [3.823, 2.153, 11.162], [4.815, 3.309, 11.641], [9.43, 0.272, 10.071], [7.493, 2.953, 6.343], [3.477, 4.914, 13.058], [7.662, 6.87, 10.822], [10.025, 8.282, 10.525], [0.44, 2.442, 12.724], [9.209, 6.753, 8.71], [0.376, 6.528, 6.891], [5.028, 0.92, 8.96], [3.603, 10.482, 20.17], [9.854, 1.72, 9.374], [5.696, 10.062, 8.46], [9.309, 6.097, 7.261], [1.32, 4.409, 7.872], [2.784, 5.349, 14.49], [7.63, 10.701, 24.471], [3.281, 0.34, 17.598], [2.377, 2.966, 26.236], [5.881, 4.337, 24.761], [2.554, 4.115, 22.545], [5.517, 1.37, 18.795], [4.132, 6.921, 25.864], [1.915, 6.575, 22.487], [2.38, 4.336, 24.763], [5.591, 3.93, 19.093], [9.38, 9.588, 24.764], [5.778, 9.413, 20.089], [5.883, 5.776, 26.287], [7.834, 2.762, 22.032], [0.696, 4.94, 21.776], [7.629, 8.176, 24.28], [0.632, 6.922, 25.864], [0.627, 8.174, 24.279], [9.38, 8.217, 26.237], [5.286, 4.345, 22.6], [4.242, 7.394, 16.838], [5.882, 0.526, 26.286], [3.764, 5.724, 21.789], [5.81, 7.528, 15.368], [8.302, 0.985, 21.46], [9.52, 9.249, 22.604], [2.377, 8.216, 26.239], [1.51, 8.446, 20.285], [2.379, 9.586, 24.765], [7.632, 6.922, 25.863], [4.125, 8.174, 24.28], [7.0, 3.237, 20.358], [0.63, 1.673, 25.861], [0.63, 10.7, 24.473], [0.826, 8.262, 22.15], [2.329, 8.24, 17.17], [6.651, 1.141, 16.423], [8.191, 5.365, 19.37], [0.626, 2.924, 24.277], [5.22, 5.521, 20.235], [4.266, 1.749, 15.189], [7.812, 9.546, 21.699], [4.245, 9.404, 21.832], [9.38, 0.526, 26.287], [4.124, 2.924, 24.278], [2.002, 9.92, 16.171], [0.632, 5.452, 24.474], [2.381, 0.525, 26.288], [3.087, 1.496, 22.402], [5.878, 2.967, 26.232], [5.788, 1.834, 22.373], [7.754, 5.617, 17.117], [2.383, 5.774, 26.289], [4.131, 1.673, 25.862], [9.378, 2.967, 26.233], [4.131, 5.451, 24.474], [5.878, 8.217, 26.235], [9.381, 4.338, 24.761], [0.206, 4.167, 20.007], [7.631, 1.674, 25.86], [4.13, 10.7, 24.474], [9.406, 4.182, 17.516], [7.001, 3.567, 17.548], [5.88, 9.588, 24.763], [5.866, 7.367, 19.63], [7.626, 2.926, 24.277], [4.6, 7.53, 21.518], [1.999, 7.119, 18.978], [9.382, 5.776, 26.287], [9.42, 4.058, 22.49], [7.631, 5.453, 24.471], [10.388, 6.877, 18.622], [4.278, 2.673, 22.24], [4.952, 8.515, 14.082], [3.484, 6.68, 15.075], [8.371, 2.291, 17.377], [9.194, 9.241, 19.894], [6.018, 9.706, 22.656], [0.481, 10.2, 17.647], [7.538, 7.588, 20.959], [5.366, 9.266, 17.577], [4.185, 3.092, 20.543], [4.0, 7.69, 18.931], [0.557, 8.646, 15.191], [3.832, 8.15, 12.846], [1.185, 5.627, 14.094], [2.397, 9.433, 22.647], [0.587, 0.695, 20.293], [8.932, 6.923, 19.705], [9.02, 2.027, 15.857], [4.153, 3.445, 17.785], [6.767, 2.534, 14.029], [9.472, 8.053, 14.724], [10.0, 2.148, 18.523], [8.506, 9.395, 14.399], [5.765, 10.235, 13.844], [7.807, 4.74, 15.279], [5.836, 1.241, 14.904], [4.627, 10.445, 18.701], [2.392, 5.61, 20.278], [8.774, 7.078, 16.023], [8.259, 0.71, 18.293], [10.042, 10.644, 19.1], [3.818, 9.287, 15.38], [10.051, 6.66, 21.28]]}, "run_times": ["melt and quench of 2 cells with the learned potential PET-MAD, 64 runs (177 atoms): 2,484 to 8,202 s each on 4 vCPUs (AMD EPYC, Intel Xeon).", "r²SCAN relaxation, 128 runs (177 atoms): 149 to 1,150 s each on 16 vCPUs (AMD EPYC, Intel Xeon).", "HSE06 single point, 4 runs (177 atoms): 838 to 1,922 s each on 16 vCPUs (AMD EPYC, Intel Xeon)."]}